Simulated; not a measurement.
{"formula": "LuNbOs2", "space_group": "P4/mmm", "property": "plasma frequency and Fermi velocity", "method": {"name": "r²SCAN", "program": "The DFT code and BoltzTraP2 26.3.1", "known_error": "In our tests on 28 metals, its plasma frequencies missed the measured ones by 13% in the median and were mostly too high, most of all in the magnets Fe and FeSn, at 1.7 and 2.6 times the measured."}, "notes": ["BoltzTraP2 interpolated the bands from 1738 irreducible k-points. The sums over the Fermi surface are at 300 K, without spin–orbit coupling. The plasma frequency is Drude's, unscreened. All electrons are taken to have one mean free path λ, which isn't calculated. Correlations that make electrons heavier are left out."], "structure": {"cell": {"a": 3.217, "c": 6.638}, "sites": [["Lu", "1a", 0, 0, 0], ["Nb", "1b", 0, 0, 0.5], ["Os", "2h", 0.5, 0.5, 0.2716]], "relaxed_in": "r²SCAN", "starting_structure": "a calculated one from the Alexandria database"}, "values": {"plasma_frequency_eV": 3.81, "rms_fermi_velocity_1e5_m_per_s": 7.44, "resistivity_times_mean_free_path_1e-16_ohm_m2": 26.5, "lowest_plasma_frequency_eV": 3.57, "highest_plasma_frequency_eV": 3.93, "resistivity_times_mean_free_path_along_best_axis_1e-16_ohm_m2": 25.8, "resistivity_times_mean_free_path_along_worst_axis_1e-16_ohm_m2": 28.0}, "ground_state": {"method": "r²SCAN", "program": "dft", "energy_above_hull_meV_per_atom": 0, "magnetic_order": "none"}, "notes_on_the_results": {"notes": ["The plasma frequency is 3.93 eV in the ab plane and 3.57 along c, with a root mean square of 3.81. On their own k-mesh, these sums have 0.17 states per eV and atom at the Fermi level.", "The resistivity times λ is 25.8 × 10⁻¹⁶ Ω m² in the ab plane and 28.0 along c, with a harmonic mean of 26.5."]}, "run_times": {"this_property": ["r²SCAN single point with band energies, 6 runs (4 atoms, 576 k-points): from 10 s (bands at 108 k-points) to 22 s (bands at 660 k-points) on 4 vCPUs (Intel Xeon), summing to 99 s.", "r²SCAN single point with band energies (4 atoms, 576 k-points, bands at 1,738 k-points): 17 s on 16 vCPUs (Intel Xeon).", "BoltzTraP2, band interpolation and Boltzmann transport, 4 runs (4 atoms, 4 bands): from 10 s (264 irreducible k-points) to 23 s (1,738 irreducible k-points) on 4 vCPUs (AMD EPYC), summing to 55 s.", "Together these used 15 vCPU-minutes."]}}